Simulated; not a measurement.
{"step": "Al(C2H5)3* + RuF5* → Al(C2H5)3F* + RuF4*", "face": "RuAl(110)", "about": "Part of a network of reactions for the thermal atomic layer deposition of RuAl on itself. The slab was cut from the crystal at rev-vdW-DF2's lattice (a = 2.993 Å), and is 6.3 Å thick, with its lowest 50% of atoms held and Al and Ru outermost. In rev-vdW-DF2 its surface energy is 42% above that of the lowest face that was tried, (100), at chemical potentials midway between those of the film's equilibria with its two neighbouring solids. In rev-vdW-DF2's tests of this slab with Cl, CO and an adatom, a finer k-mesh than the energies' moved an energy of adsorption by up to 0.007 eV (0.4%), a wider cell (where the site was the same) by 0.01 eV (0.6%), and more held layers by 0.05 eV (2.7%), where the percentages are of those energies' mean size. The clean slab has no moment in rev-vdW-DF2, but r²SCAN+rVV10 has a magnetic state that is 1 meV an atom lower, which isn't used.", "method": "Plane-wave PAW DFT in our DFT code. rev-vdW-DF2 made the structures and vibrations, from starts that learned potentials proposed, and r²SCAN+rVV10, optB88-vdW and RPBE are single points on those structures. optB88-vdW is close kin to rev-vdW-DF2, so their agreement shows little, and RPBE has no dispersion, so it binds large fragments too weakly. A star marks what is adsorbed. Each fragment is alone in its cell on a clean face, where a film that grows is crowded and rough. Energies are electronic, with no zero-point energy unless they say so. The slab is Al56Ru56, with its lowest 56 atoms held, in a cell of 1.77 nm² by 25 Å, with a dipole correction. Its k-mesh is 2×2 shifted for structures and 3×3 shifted for energies, which are extrapolated from a Gaussian smearing of 0.2 eV. Each energy had a search for lower electronic states. rev-vdW-DF2's also tested for a magnet, and the other methods have spin only where it found one. Wavenumbers are with the slab held still, so by the reduced mass the stretch of a bond to one of its atoms is too low, by up to about half where that atom is much the lighter. Reactants and products are each at their lowest found, and apart, from runs that aren't among those timed here. For a metal complex that any cycle doses, a whole silane, H2, O2, O3 and N2O, that is only among the forms in which it lands from the gas. Atoms count as bonded within 1.22 times the sum of their covalent radii plus 0.1 Å, and hollows of different stacking aren't told apart.", "search": "The learned potential PET-MAD began 18 scans and 40 guesses with the bonds half made, and refined the lowest, which it also tried at 24 other places. Another learned potential climbed from 32 copies of the lowest tops. DFT tried 1 of the lowest paths, and a lower one may exist. Moves between sites and conformers are taken to be faster than the step. One calculator jumped between all these structures, which is the likely cause of any warning on its trajectory's energy.", "known_errors": ["Against 15 barriers of small molecules on Ru, Rh, Ir and NiAl, derived from measurements (three are those of functionals that match molecular beams, one of them RPBE), the mean absolute error was 0.41 eV (46% of the mean size) in rev-vdW-DF2, 0.50 (55%) in r²SCAN+rVV10, 0.35 (39%) in optB88-vdW and 0.16 (18%) in RPBE. On average rev-vdW-DF2 put the 7 from the gas 0.56 eV (77%) too low, the 5 splittings on the surface 0.29 eV (31%) too low and the 3 recombinations 0.28 eV (22%) too high. In rev-vdW-DF2, 29 differences between them of over 0.2 eV (0.87 on average) were 58% off, and 86% had the right sign. So rev-vdW-DF2 missed our pass mark (0.2 eV and 25%, with differences under 50% off and 85% right in sign). RPBE met it. Trends between faces are barely tested. No measured case had a halogen, a precursor or a large ligand, or was on Mo or a silicide.", "In all 26 whole reactions that were checked against tabulated enthalpies (of metal halides, carbonyls and RuO₄), all four methods put the way from the gaseous precursor to the film too far uphill, by a mean 1.6 to 1.9 eV a molecule (47% to 57% of the mean size). Their spread doesn't show this error, and how it's shared among the steps is unknown.", "A random 162 steps were searched again on PET-MAD alone, about three times as hard and from another seed. In rev-vdW-DF2 its top was over 0.1 eV lower (about 14% of a typical barrier) in 24, and that much higher in 11. Only 10 of the lower ones were converged saddles that lead to the products, and those were at most 0.5 eV lower.", "As a test of the program alone, VASP made r²SCAN+rVV10 single points on the same structures for 1099 steps of smaller fragments without spin. Its barriers differed from our DFT code's by a mean 0.004 eV (0.6% of their mean size), and by at most 0.03."], "outcome": "The top is a saddle that was converged on DFT's forces, with a negative curvature along its mode. DFT relaxations from its two sides gave the structures before and after it. Those could stop at 0.05 eV/Å, so either may be a shelf and no true minimum.", "top_above_the_reactants_eV": {"rev-vdW-DF2": 0.44, "r²SCAN+rVV10": 0.36, "optB88-vdW": 0.5, "RPBE": 0.62, "range": "0.26 eV, 54% of their mean size (0.14 eV without RPBE)"}, "reaction_energy_eV": {"rev-vdW-DF2": -1.28, "r²SCAN+rVV10": -1.3, "optB88-vdW": -1.26, "RPBE": -1.04, "range": "0.26 eV, 21% of their mean size (0.04 eV without RPBE)", "signs": "agree"}, "rates": {"about": "By transition-state theory, at kT/h over the highest in free energy of the top and the two sides, with no tunnelling, diffusion or count of equivalent paths. Where two fragments meet, a constant is per site, and is to be multiplied by both coverages. The adsorbate's atoms vibrate harmonically on a rigid slab, with imaginary modes and those under 50 cm⁻¹ raised to that, which understates the entropy of what is loosely bound.", "°C": [200, 300, 400], "forward": {"rev-vdW-DF2_zero_point_change_to_the_top_eV": 0.01, "rev-vdW-DF2_prefactor_over_the_top_at_300_°C_per_s": "8.4e+11", "log10_rate_constant_per_s": {"rev-vdW-DF2": [7.1, 7.9, 8.5], "r²SCAN+rVV10": [7.9, 8.6, 9.1], "optB88-vdW": [6.4, 7.4, 8.0], "RPBE": [5.2, 6.4, 7.2], "range": [2.7, 2.2, 1.9], "range_without_RPBE": [1.5, 1.2, 1.1]}}, "backward": {"rev-vdW-DF2_zero_point_change_to_the_top_eV": 0.0, "rev-vdW-DF2_prefactor_over_the_top_at_300_°C_per_s": "2.8e+12", "log10_rate_constant_per_s": {"rev-vdW-DF2": [-5.9, -2.7, -0.4], "r²SCAN+rVV10": [-5.2, -2.1, 0.1], "optB88-vdW": [-6.3, -3.0, -0.7], "RPBE": [-5.2, -2.1, 0.1], "range": [1.1, 0.9, 0.8], "range_without_RPBE": [1.1, 0.9, 0.8]}}}, "in_rev-vdW-DF2": {"apart": {"Al(C2H5)3*": "Al to 1 Al and 2 Ru; C to 1 Ru", "RuF5*": "Ru to 2 Al and 1 Ru; F to 1 Al (×4)", "Al(C2H5)3F*": "Al to 1 Al and 2 Ru; C to 1 Ru (×2); H to 1 Ru (×2)", "RuF4*": "Ru to 4 Al and 1 Ru; F to 1 Al (×4)"}, "along_the_path": {"before": {"eV_against_the_top_on_the_structures_mesh": -0.47, "parting_Ru23–F25_Å": 1.99, "forming_Al1–F25_Å": 4.02, "bonded": "Al to 1 Al and 2 Ru; C to 1 Ru (×2); Ru to 2 Al and 2 Ru; F to 1 Ru (×2); F to 1 Al (×2)"}, "top": {"eV_against_the_top_on_the_structures_mesh": 0.0, "parting_Ru23–F25_Å": 2.19, "forming_Al1–F25_Å": 2.81, "bonded": "Al to 1 Al and 2 Ru; C to 1 Ru; H to 1 Ru; Ru to 2 Al and 2 Ru; F to 1 Ru; F to 1 Al and 1 Ru; F to 1 Al (×2)"}, "after": {"eV_against_the_top_on_the_structures_mesh": -1.5, "parting_Ru23–F25_Å": 3.54, "forming_Al1–F25_Å": 1.84, "bonded": "Al to 2 Al and 2 Ru; C to 1 Ru; H to 1 Ru (×2); C to 1 Al and 2 Ru; Ru to 2 Al and 2 Ru; F to 1 Ru; F to 1 Al (×3)"}}, "at_the_top": {"bonds_to_the_slab_Å": {"Al1–Ru(s)": [2.51, 2.9], "Al1–Al(s)": [2.75], "C2–Ru(s)": [2.32], "H18–Ru(s)": [1.99], "Ru23–Ru(s)": [2.48, 2.6], "Ru23–Al(s)": [2.77, 2.95], "F24–Ru(s)": [2.18], "F25–Al(s)": [2.17], "F25–Ru(s)": [2.26], "F27–Al(s)": [1.83], "F28–Al(s)": [1.85]}, "own_bonds_Å": {"Al1–C2": 2.26, "Al1–H3": 1.98, "C2–C5": 1.53, "Al1–C9": 2.01, "C9–C12": 1.53, "Al1–C16": 2.01, "C16–H18": 1.15, "C16–C19": 1.54, "Ru23–F24": 1.97, "Ru23–F25": 2.19, "Ru23–F26": 1.92, "Ru23–F27": 2.11, "Ru23–F28": 2.04}, "bader_charge_e": -1.93, "bader_charges_e": {"Al1": 2.13, "C2": -0.39, "C5": 0.02, "C9": -0.61, "C12": 0.03, "C16": -0.68, "C19": 0.03, "Ru23": 1.22, "F24": -0.59, "F25": -0.76, "F26": -0.58, "F27": -0.79, "F28": -0.77}, "work_function_eV": {"clean": 4.91, "with_it": 5.14}, "d_band_centre_of_the_bonded_atoms_when_clean_eV": -0.83, "largest_move_of_a_slab_atom_Å": 0.27, "wavenumbers_cm-1": "111i 63 68 77 84 100 105 111 120 124 145 149 151 164 182 183 190 192 197 212 227 245 256 264 266 279 288 323 326 339 344 352 392 410 450 493 495 546 559 570 612 641 875 884 904 931 950 962 981 985 987 1131 1154 1164 1199 1205 1215 1300 1311 1355 1357 1360 1377 1390 1420 1428 1434 1441 1446 2414 2562 2578 2669 2854 2893 2902 2923 2936 2937 2950 2958 2977 2981 3044", "structure_Å": "Al1 0.00 0.00 2.26; C2 2.26 -0.07 2.26; H3 1.70 -0.45 3.17; H4 2.97 -0.92 2.18; C5 3.03 1.17 2.74; H6 3.61 0.97 3.66; H7 2.38 2.03 2.92; H8 3.83 1.49 2.00; C9 -0.35 1.51 3.54; H10 -1.34 1.26 3.96; H11 0.37 1.41 4.37; C12 -0.35 2.96 3.06; H13 -0.85 3.64 3.76; H14 -0.92 3.08 2.09; H15 0.66 3.35 2.88; C16 -0.86 -1.76 2.71; H17 -1.68 -1.46 3.38; H18 -1.48 -2.34 1.94; C19 0.07 -2.78 3.38; H20 -0.44 -3.74 3.58; H21 0.43 -2.40 4.35; H22 0.96 -3.01 2.77; Ru23 -4.56 0.95 1.96; F24 -6.37 0.21 2.19; F25 -2.42 1.32 1.68; F26 -4.21 1.04 3.85; F27 -5.64 2.76 2.04; F28 -3.72 -0.91 1.94; Al(s) -1.12 1.02 -0.04; Ru(s) 1.35 0.21 0.15; Ru(s) -1.11 -1.62 0.12; Al(s) -3.58 -0.85 0.09; Al(s) -6.08 2.82 0.26; Ru(s) -3.63 1.94 -0.12; Ru(s) -6.11 0.15 0.03"}}, "notes": ["Whatever has over nine atoms other than H is in a wider cell than the rest. Each energy is taken against its own cell's clean slab.", "Past the top further bonds part, to give Al(C2H5)2F* + RuF4* + C2H5*, so the path doesn't end at the equation's products, and any backward rate follows only from detailed balance."], "notes_on_the_results": {"doubts": ["RuF4* has a moment, but r²SCAN+rVV10 would make the whole slab a magnet. So that method ran without spin, and its energy includes rev-vdW-DF2's change with spin, of -0.00 eV."]}, "run_times": ["a search for a fragment's poses with the learned potential PET-MAD (134 atoms): 2,149 s on 16 vCPUs (Intel Xeon).", "a search for a step's saddles with the learned potential PET-MAD (140 atoms): 3,203 s on 16 vCPUs (Intel Xeon).", "rev-vdW-DF2 search for a saddle and its ends in our DFT code, with the learned potential PET-MAD choosing the steps (140 atoms): 1,781 s on 16 vCPUs (Intel Xeon).", "rev-vdW-DF2 relaxation of a slab in our DFT code (112 atoms): 59 s on 16 vCPUs (Intel Xeon).", "rev-vdW-DF2 single point on a slab in our DFT code, with a search for lower electronic states, 3 runs (112 to 140 atoms): 43 to 1,091 s each on 16 vCPUs (AMD EPYC, Intel Xeon).", "r²SCAN+rVV10 single point on a slab in our DFT code, with a search for lower electronic states, 2 runs (112 to 140 atoms): 177 to 906 s each on 16 vCPUs (AMD EPYC, Intel Xeon).", "optB88-vdW single point on a slab in our DFT code, with a search for lower electronic states, 2 runs (112 to 140 atoms): 120 to 302 s each on 16 vCPUs (AMD EPYC, Intel Xeon).", "RPBE single point on a slab in our DFT code, with a search for lower electronic states, 2 runs (112 to 140 atoms): 69 to 74 s each on 16 vCPUs (AMD EPYC).", "searches for saddles and their ends with a learned potential, and not DFT (140 atoms): 44 s on one shared H100.", "rev-vdW-DF2 force constants of an adsorbate by finite differences in our DFT code, 5 runs (140 atoms): 957 to 2,020 s each on 16 vCPUs (AMD EPYC, Intel Xeon)."]}